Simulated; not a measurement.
{"formula": "AlN", "space_group": "Fm-3m", "property": "phonon spectrum", "method": {"name": "harmonic phonons by finite displacements in r²SCAN", "program": "The DFT code for the forces and phonopy 4.13 for the interpolation, with our own scripts for the force constants and sums", "known_error": "In our tests of r²SCAN on insulators without moments, the highest optical frequency at Γ, without any longitudinal shift, was typically 1.3% from the measured one (91 crystals) and the entropy at 298 K 1.2% (62), with nine in ten within about 6 and 4%, but one soft polar mode was 30% too low."}, "notes": ["The force constants are from frozen waves at 29 distinct wavevectors, on a superlattice that is at least 22 Å across.", "The LO–TO splitting is from Born charges and ε∞ found by perturbation theory with r²SCAN.", "The optical frequencies at Γ are without the shift of the longitudinal modes.", "The sums over the modes are given whether or not the crystal survives to each temperature, and leave out anharmonicity and thermal expansion.", "An instability between the calculated wavevectors could be missed, as could a weak one to a uniform strain.", "The Debye temperature is that of a Debye spectrum with the same mean frequency, and can lie far from the usual one, which rests on the sound waves.", "The dispersion's lines are in the reciprocal axes of the conventional cell, and run from Γ up to the wave that doubles the primitive cell. At ζ = 0 the longitudinal modes have their shift for that direction.", "The remaining notes are on the crystal's structure and ground state.", "A real form can lie above another if it is made at high pressure or temperature. DFT can also misrank two forms, as r²SCAN puts rutile above anatase, and hcp Co above bcc.", "The gap in r²SCAN is typically 20 to 30% too narrow, by our tests."], "caution": "The crystal's structure or ground state is in some doubt; see the notes after the results.", "structure": {"cell": {"a": 4.038}, "sites": [["Al", "4a", 0, 0, 0], ["N", "4b", 0.5, 0.5, 0.5]], "relaxed_in": "r²SCAN", "starting_structure": "a calculated one from the Materials Project"}, "values": {"has_imaginary_modes": false, "highest_frequency_cm-1": 905, "optical_frequencies_at_gamma_cm-1": [466, 466, 466], "highest_longitudinal_frequency_at_gamma_cm-1": 905, "frequencies_at_zone_boundary_cm-1": {"L": [306, 306, 459, 459, 694, 774], "X": [337, 337, 473, 581, 581, 740]}, "dispersion_cm-1": {"(ζ, 0, 0)": {"ζ = 0": [0, 0, 0, 466, 466, 905], "ζ = 1/4": [172, 172, 213, 484, 484, 875], "ζ = 1/2": [278, 278, 384, 528, 528, 802], "ζ = 3/4": [325, 325, 467, 567, 567, 748], "ζ = 1": [337, 337, 473, 581, 581, 740]}, "(ζ, ζ, 0)": {"ζ = 0": [0, 0, 0, 466, 466, 905], "ζ = 1/4": [165, 241, 335, 462, 506, 872], "ζ = 1/2": [286, 378, 480, 514, 617, 777], "ζ = 3/4": [330, 448, 453, 546, 673, 710], "ζ = 1": [337, 337, 473, 581, 581, 740]}, "(ζ, ζ, ζ)": {"ζ = 0": [0, 0, 0, 466, 466, 905], "ζ = 1/8": [122, 122, 233, 468, 468, 897], "ζ = 1/4": [218, 218, 441, 469, 469, 870], "ζ = 3/8": [282, 282, 463, 463, 605, 823], "ζ = 1/2": [306, 306, 459, 459, 694, 774]}}, "density_of_states": {"bin_width_cm-1": 50, "percent_of_modes": [0, 0, 0, 1, 2, 6, 15, 8, 4, 15, 14, 8, 7, 3, 6, 6, 3, 2, 0]}, "mean_frequency_cm-1": 500, "mean_frequency_by_element_cm-1": {"Al": 400, "N": 600}, "debye_temperature_of_the_mean_frequency_K": 960, "widest_gap_cm-1": 0, "zero_point_energy_meV_per_atom": 93.0, "vibrational_free_energy_meV_per_atom": {"50 K": 93, "100 K": 93, "200 K": 90, "298 K": 83, "600 K": 29, "1000 K": -95}, "vibrational_entropy_J_per_K_mol_atoms": {"50 K": 0.1, "100 K": 0.7, "200 K": 4.8, "298 K": 10.0, "600 K": 23.5, "1000 K": 35.3}, "isochoric_heat_capacity_J_per_K_mol_atoms": {"50 K": 0.2, "100 K": 2.5, "200 K": 10.2, "298 K": 15.7, "600 K": 22.0, "1000 K": 23.8}, "isochoric_specific_heat_at_298_K_J_per_g_K": 0.767, "mean_on_site_force_constant_N_per_m": {"Al": 283, "N": 312}, "rms_displacement_along_one_axis_at_298_K_Å": {"Al": 0.053, "N": 0.053}, "rms_displacement_along_one_axis_at_0_K_Å": {"Al": 0.042, "N": 0.047}}, "measured": ["Measured on AlN (hexagonal, P63mc): Debye temperature 950 K (from elastic constants, from polycrystalline elastic constants).", "Measured on AlN (P63mc): Debye temperature 950 K.", "Measured on AlN (P63mc): Debye temperature 1150 K (298 K).", "Measured on AlN (wurtzite, P63mc): heat capacity 30.6 J/(mol K) (300 K).", "Measured on AlN (P63mc): heat capacity 30 J/(mol K) (298 K).", "Measured on AlN (P63mc): heat capacity 30.4 J/(mol K) (ceramic, 298 K, hot-pressed).", "Measured on AlN (F-43m): highest zone-centre phonon 646 cm⁻¹ (film, infrared spectroscopic ellipsometry).", "Measured on AlN (hexagonal, P63mc): standard entropy 20.14 J/(mol K), or 10.07 J/(K·mol of atoms) (298 K).", "Measured on AlN (P63mc): standard entropy 4.804 cal/(mol K) (single crystal, 298.15 K, low-temperature calorimetry).", "Measured on AlN (P63mc): standard entropy 20.2 J/(mol K) (single crystal, 298 K).", "Measured on AlN (hexagonal, P63mc): zone-centre LO phonon 912 cm⁻¹ (single crystal, E1, infrared spectroscopy).", "Measured on AlN (wurtzite, P63mc): zone-centre LO phonon 910 cm⁻¹ (polar optical phonon).", "Measured on AlN (wurtzite, P63mc): zone-centre LO phonon 917 cm⁻¹ (E1)."], "ground_state": {"method": "r²SCAN", "program": "dft", "energy_above_hull_meV_per_atom": 169, "magnetic_order": "none"}, "notes_on_the_results": {"notes": ["The zone's boundary is listed only where a wave doubles the cell. The softest mode there has 100% of its kinetic energy on Al, and moves the atoms mostly across the wavevector. Al moves furthest.", "The spectrum has no gap wider than 6 cm⁻¹.", "The remaining notes are on the crystal's structure and ground state.", "The crystal lies 169 meV per atom above another structure of this formula, a measured one (COD 9008860) in space group P6_3mc."]}, "run_times": {"this_property": ["r²SCAN single point, 49 runs: from 4 s (2 atoms, 8×8×8 k-mesh) to 13 s (16 atoms, 64 k-points) on 4 vCPUs (AMD EPYC), summing to 7.7 min.", "r²SCAN DFPT permittivity and Born charges with their ground state (2 atoms, 8×8×8 k-mesh, further k-points of its own for the field's response): 5 s on 4 vCPUs (AMD EPYC).", "phonopy, phonon spectrum and thermal properties from given force constants (2 atoms): 2 s on 4 vCPUs (Intel Xeon).", "phonopy, phonon density of states from given force constants (2 atoms): 14 s on 4 vCPUs (Intel Xeon).", "phonopy, phonon dispersion from given force constants (2 atoms): 2 s on 4 vCPUs (Intel Xeon).", "Together these used 32 vCPU-minutes."]}}